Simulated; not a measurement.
{"formula": "TaNi2Ru", "space_group": "I4/mmm", "property": "Bader charges", "method": {"name": "r²SCAN, with Bader's analysis of the density", "program": "our DFT code", "known_error": "In our tests on over 100 crystals, our DFT code's and VASP's mean charges of an element differed by 0.01 e in the median, and by about 0.3 e at most, in perchlorates, where our DFT code's match a calculation with all the electrons."}, "notes": ["A Bader charge is not an oxidation state: in a salt it's usually smaller, and in an alloy it also counts how the atoms share the space.", "Our own script averages the atoms' charges, and gives any maximum of the density on a bond between two like atoms of a non-metal or metalloid to those atoms.", "Electrons between the atoms, as in an electride, count as an atom's unless the density has a maximum there.", "The values leave out spin–orbit coupling.", "The remaining notes are on the crystal's structure and ground state.", "r²SCAN can give a metal moments that are too large, or that the real one lacks, and can choose the wrong order."], "values": {"mean_charges_e": {"Ta": 1.34, "Ni": -0.34, "Ru": -0.67}, "mean_basin_volumes_Å3": {"Ta": 12.5, "Ni": 11.8, "Ru": 15.7}}, "structure": {"cell": {"a": 3.661, "c": 7.736}, "sites": [["Ta", "2a", 0, 0, 0], ["Ni", "4d", 0, 0.5, 0.25], ["Ru", "2b", 0, 0, 0.5]], "relaxed_in": "r²SCAN", "starting_structure": "a calculated one from the Alexandria database"}, "ground_state": {"method": "r²SCAN", "program": "our DFT code", "energy_above_hull_meV_per_atom": 50, "magnetic_order": "ferromagnetic"}, "notes_on_the_results": {"notes": ["The remaining notes are on the crystal's structure and ground state.", "The crystal lies 50 meV per atom above another structure of this formula, one from Alexandria in space group P4/mmm."]}, "run_times": {"this_property": ["Our DFT code, r²SCAN single point with Bader charges (4 atoms, 3,888 k-points, spin-polarised): 99 s on 4 vCPUs (Intel Xeon)."]}}